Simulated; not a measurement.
{"formula": "Ca6PtAg5", "space_group": "Cmmm", "property": "electric field gradients and quadrupole couplings", "method": {"name": "r²SCAN", "program": "dft", "known_error": "These runs use's own PAW data, which differ from the ground state's."}, "notes": ["The gradients are for atoms at rest. Vzz is the tensor's principal value of largest size. A coupling is the size of eQVzz/h, for the isotope's tabulated quadrupole moment Q (Stone, IAEA, INDC(NDS)-0833, 2021). A site's number counts its element's sites in the structure's order.", "Spin–orbit coupling is left out, which can move the gradients at and beside Pt. In our tests it moved some heavy elements' by next to nothing, and Bi's in Bi₂Se₃ by over half.", "We haven't compared a gradient at Pt with measurement, so the known error doesn't cover it."], "caution": "Some of these results are doubtful; see the notes after them.", "structure": {"cell": {"a": 5.145, "b": 15.463, "c": 7.292}, "sites": [["Ca", "4k", 0, 0, 0.2368], ["Ca", "8n", 0, 0.34, 0.2442], ["Pt", "2b", 0.5, 0, 0], ["Ag", "2c", 0.5, 0, 0.5], ["Ag", "4i", 0, 0.1746, 0], ["Ag", "4j", 0, 0.169, 0.5]], "relaxed_in": "r²SCAN", "starting_structure": "a calculated one from the Alexandria database"}, "values": {"sites": {"Ca1": {"Vzz_1e21_V_per_m2": 0.82, "asymmetry": 0.86, "isotope": "43Ca", "quadrupole_coupling_size_MHz": 0.806, "highest_NQR_line_MHz": 0.159}, "Ca2": {"Vzz_1e21_V_per_m2": -0.56, "asymmetry": 0.46, "isotope": "43Ca", "quadrupole_coupling_size_MHz": 0.55, "highest_NQR_line_MHz": 0.115}, "Pt": {"Vzz_1e21_V_per_m2": 1.94, "asymmetry": 0.36, "Vzz_axis": "along b"}, "Ag1": {"Vzz_1e21_V_per_m2": -1.43, "asymmetry": 0.82}, "Ag2": {"Vzz_1e21_V_per_m2": null}, "Ag3": {"Vzz_1e21_V_per_m2": 0.73, "asymmetry": 0.65}}}, "ground_state": {"method": "r²SCAN", "program": "dft", "energy_above_hull_meV_per_atom": 32, "magnetic_order": "none"}, "notes_on_the_results": {"notes": ["In 10²¹ V/m², Vzz comes out as +0.1 (asymmetry 0.60) at Ag2. That isn't given as a value, since it changes much with the k-points.", "At Pt, a coarser mesh of k-points changes the gradient by 20%.", "By Löwdin's projections in the DFT code, Pt's d orbitals hold 9.23 electrons, and dxy + dx²−y² − (dxz + dyz)/2 − dz² is +0.01, with z along the axis of Vzz. These counts move charge from anions to cations, so they compare only between sites with like neighbours, and to about 0.03 electron. A positive imbalance makes Vzz more positive, but uneven p orbitals, which aren't counted, often outweigh it.", "The gradient at Pt is what is left of large parts that cancel.", "At Ca1, Ca2, Ag1 and Ag3, a coarser mesh of k-points may change the gradient by up to a quarter, or by 0.04 × 10²¹ V/m² where it is small.", "Where the asymmetry is near 1, Vzz's sign and axis say little."]}, "run_times": {"this_property": ["r²SCAN single point with electric field gradients (12 atoms, 648 k-points): 2.7 min on 4 vCPUs (Intel Xeon).", "r²SCAN single point with electric field gradients on a coarser k-mesh as a check (12 atoms, 320 k-points): 1.9 min on 4 vCPUs (Intel Xeon).", "r²SCAN single point (12 atoms, 320 k-points): 17 s on 16 vCPUs (AMD EPYC).", "Together these used 23 vCPU-minutes."]}}